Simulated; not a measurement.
{"formula": "Ti3AlC2", "space_group": "P6_3/mmc", "property": "the elastic constants, and the bulk, shear and Young's moduli", "method": {"name": "small strains, starting from the crystal as relaxed in r²SCAN+D3", "program": "our DFT code", "run_in": "r²SCAN+D3", "as_run": ["Our DFT code strained the relaxed crystal, in r²SCAN+D3."], "in_general": "The cell is strained slightly along each independent direction, its atoms are relaxed, and the elastic constants are read from the stresses, in the ground state's own method and magnetic order. The moduli are Hill's means for a dense polycrystal at 0 K. They say how a perfect crystal gives at first, and nothing of when it yields or breaks. Our DFT code, VASP or ABINIT gives the forces and stresses, and our own scripts fit the constants to them. Outside our DFT code they also relax the atoms, and they correct VASP's stress for its cutoff."}, "notes": ["Our DFT code strained the relaxed crystal, in r²SCAN+D3."], "structure": {"cell": {"a": 3.054, "c": 18.522}, "sites": [["Ti", "2a", 0, 0, 0], ["Ti", "4f", "1/3", "2/3", 0.1276], ["Al", "2b", 0, 0, 0.25], ["C", "4f", "1/3", "2/3", 0.5696]], "relaxed_in": "r²SCAN+D3", "starting_structure": "a calculated one from the Materials Project"}, "values": {"bulk_modulus_in_GPa": 175, "shear_modulus_in_GPa": 144, "Young's_modulus_in_GPa": 338}, "notes_on_the_results": {"notes": ["Elastic constants in GPa (atoms relaxed under strains of about 2%, x along a and y in the plane of a and b): C₁₁ = 391, C₁₂ = 82.2, C₁₃ = 74.9, C₃₃ = 331, C₄₄ = 136.", "A polycrystal, by Hill's mean: bulk modulus 175 GPa, shear modulus 144 GPa, Young's modulus 338 GPa, Poisson's ratio 0.18."]}, "run_times": {"this_calculation": ["Our DFT code, r²SCAN+D3 relaxation in a fixed cell for the elastic constants, 4 runs (12 atoms, 1,936 k-points): from 43 s to 3.1 min (both of those: 5 steps) on 16 vCPUs, summing to 6.3 min."]}}